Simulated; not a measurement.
{"formula": "Co3(PO4)2", "space_group": "P2_1/c", "property": "band gap and magnetic moments under pressure", "method": {"name": "r²SCAN+U (U = 2.3 eV on Co), from cells of slightly less and more volume with the shape and atoms relaxed, at 0 K", "program": "dft", "known_error": "In our tests of r²SCAN on nine mostly stiff crystals without moments, the gap's dE/d ln V was on average 1.0 eV from the measured one and its dE/dP 7 meV per GPa, though a soft crystal's error per GPa can be many times that, and those tests say nothing of a magnet's slopes."}, "notes": ["The remaining notes are on the crystal's structure and ground state.", "In our tests on oxides, the gap in r²SCAN with a U missed measured ones by 0.5 eV on average, and was about as often too wide as too narrow.", "r²SCAN+U can choose the wrong magnetic order, or give one to a crystal that really has none."], "caution": "Some of these results are doubtful; see the notes after them.", "values": {"gap_slope_with_pressure_meV_per_GPa": -9.4, "gap_slope_with_log_volume_eV": 0.76, "least_direct_gap_slope_with_log_volume_eV": 0.76, "log_moment_slope_with_log_volume": 0.02, "hydrostatic_bulk_modulus_GPa": 80.8}, "measured": ["Measured: bulk modulus 75 GPa (farringtonite-type monoclinic, 300 K, high-pressure powder XRD)."], "structure": {"cell": {"a": 5.064, "b": 8.371, "c": 8.798, "beta": 120.79}, "sites": [["Co", "2a", 0, 0, 0], ["Co", "4e", 0.0195, 0.1395, 0.6147], ["P", "4e", 0.3425, 0.6944, 0.3027], ["O", "4e", 0.1955, 0.6371, 0.7441], ["O", "4e", 0.1889, 0.5795, 0.1431], ["O", "4e", 0.2767, 0.6432, 0.4472], ["O", "4e", 0.3102, 0.1951, 0.1267]], "relaxed_in": "r²SCAN+U (U = 2.3 eV on Co)", "starting_structure": "a measured one from the Crystallography Open Database"}, "ground_state": {"method": "r²SCAN+U", "program": "dft", "energy_above_hull_meV_per_atom": 0, "band_gap_eV": 3.61, "magnetic_order": "antiferromagnetic"}, "notes_on_the_results": {"notes": ["With 2% less and more volume (steps of 0.02 in ln V), and the shape and atoms relaxed, in the same magnetic order, the pressure changes by +1.66 and −1.57 GPa, which is a bulk modulus of 80.8 GPa. Each 1% of volume changes a by 0.06%, b by 0.33% and c by 0.34%, and the angles too.", "The r²SCAN+U gap changes by −18 meV when squeezed and by +12 meV when stretched, so dE/d ln V is 0.76 eV and dE/dP is −9.4 meV per GPa.", "The gap stays direct, so the least direct gap has nearly the same slope.", "The integral of the spin density's size, which is 0.69 μB per atom, changes by −0.04% when squeezed and by +0.04% when stretched, so d ln m/d ln V is 0.02.", "A slope of under 1 eV in the volume is within the method's error, so even its sign is unsure."]}, "run_times": {"this_property": ["r²SCAN+U relaxation in a fixed cell, 9 runs (52 atoms, 72 k-points, spin-polarised): from 98 s (3 steps) to 3.2 min (5 steps) on 16 vCPUs (AMD EPYC), summing to 20 min.", "r²SCAN+U single point with band energies, 3 runs (52 atoms, 72 k-points, bands at 47 k-points, spin-polarised): 96 s to 2.6 min each on 16 vCPUs, summing to 5.9 min.", "Together these used 7.0 vCPU-hours."]}}